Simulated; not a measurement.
{"series": "Responses to fields and strains: AlN with 12 Sc on cation sites, in a cell of 48 formula units, as a film", "what_changes": "the strain", "about": "These values are gathered from the members' own records, and the series may have further members that aren't given here. A pair of members is compared in the methods that have both. The methods disagree on it if two put it in opposite orders, each by more than any stated margin, and it's otherwise too close to tell if one is within that margin. Signs are counted likewise. A percentage is null where the mean size is within the margin. Agreement between methods doesn't show that they're right.", "quantities": [{"quantity": "the wurtzite phase's static permittivity along c", "methods_and_checks": ["DFT, for one domain at 0 K, from structures that the learned potential PET-MAD proposed. Each functional has its own relaxations. Against measurements, the static permittivity of stress-free cells in r²SCAN+rVV10 had errors of −35 to +15% (9 values) in AlN and its alloys."], "members": [{"member": "-3%", "r²SCAN+rVV10": 10.58, "r²SCAN": 10.62, "PBEsol": 11.24, "LDA": 11.02}, {"member": "-2%", "r²SCAN+rVV10": 10.96, "r²SCAN": 10.99, "PBEsol": 11.65, "LDA": 11.43}, {"member": "-1%", "r²SCAN+rVV10": 11.41, "r²SCAN": 11.44, "PBEsol": 12.16, "LDA": 11.94}, {"member": "0%", "r²SCAN+rVV10": 11.97, "r²SCAN": 11.98, "PBEsol": 12.8, "LDA": 12.58}, {"member": "1%", "r²SCAN+rVV10": 12.62, "r²SCAN": 12.62, "PBEsol": 13.58, "LDA": 13.38}, {"member": "2%", "r²SCAN+rVV10": 13.39, "r²SCAN": 13.36, "PBEsol": 14.54, "LDA": 14.35}, {"member": "3%", "r²SCAN+rVV10": 14.26, "r²SCAN": 14.21, "PBEsol": 15.72, "LDA": 15.54}], "agreement": {"margin": 0.05, "all methods": {"on_each_member's_sign": {"agree": 7, "disagree": 0}, "on_each_pair's_order": {"agree": 21, "disagree": 0}}, "r²SCAN against r²SCAN+rVV10": {"on_each_member's_sign": {"agree": 7, "disagree": 0}, "on_each_pair's_order": {"agree": 21, "disagree": 0}, "mean_difference": 0.00429, "mean_absolute_difference_as_percent_of_the_mean_size": 0.2, "mean_absolute_difference_in_changes_between_members_as_percent_of_their_mean_size": 2.5}, "PBEsol against r²SCAN+rVV10": {"on_each_member's_sign": {"agree": 7, "disagree": 0}, "on_each_pair's_order": {"agree": 21, "disagree": 0}, "mean_difference": 0.929, "mean_absolute_difference_as_percent_of_the_mean_size": 7.6, "mean_absolute_difference_in_changes_between_members_as_percent_of_their_mean_size": 20.6}, "LDA against r²SCAN+rVV10": {"on_each_member's_sign": {"agree": 7, "disagree": 0}, "on_each_pair's_order": {"agree": 21, "disagree": 0}, "mean_difference": 0.721, "mean_absolute_difference_as_percent_of_the_mean_size": 5.9, "mean_absolute_difference_in_changes_between_members_as_percent_of_their_mean_size": 21.8}}}, {"quantity": "the wurtzite phase's e33, in C/m²", "methods_and_checks": ["DFT, for one domain at 0 K, from structures that the learned potential PET-MAD proposed. Each functional has its own relaxations. Against measurements, the constants e of stress-free cells in r²SCAN+rVV10 had errors of −13 to +24% (14 values) in AlN and its alloys."], "members": [{"member": "-3%", "r²SCAN+rVV10": 1.38, "r²SCAN": 1.32, "PBEsol": 1.43, "LDA": 1.53}, {"member": "-2%", "r²SCAN+rVV10": 1.66, "r²SCAN": 1.59, "PBEsol": 1.72, "LDA": 1.83}, {"member": "-1%", "r²SCAN+rVV10": 1.95, "r²SCAN": 1.88, "PBEsol": 2.03, "LDA": 2.15}, {"member": "0%", "r²SCAN+rVV10": 2.25, "r²SCAN": 2.17, "PBEsol": 2.37, "LDA": 2.5}, {"member": "1%", "r²SCAN+rVV10": 2.56, "r²SCAN": 2.48, "PBEsol": 2.72, "LDA": 2.87}, {"member": "2%", "r²SCAN+rVV10": 2.88, "r²SCAN": 2.79, "PBEsol": 3.1, "LDA": 3.25}, {"member": "3%", "r²SCAN+rVV10": 3.21, "r²SCAN": 3.11, "PBEsol": 3.52, "LDA": 3.68}], "agreement": {"margin": 0.015, "all methods": {"on_each_member's_sign": {"agree": 7, "disagree": 0}, "on_each_pair's_order": {"agree": 21, "disagree": 0}}, "r²SCAN against r²SCAN+rVV10": {"on_each_member's_sign": {"agree": 7, "disagree": 0}, "on_each_pair's_order": {"agree": 21, "disagree": 0}, "mean_difference": -0.0786, "mean_absolute_difference_as_percent_of_the_mean_size": 3.5, "mean_absolute_difference_in_changes_between_members_as_percent_of_their_mean_size": 2.0}, "PBEsol against r²SCAN+rVV10": {"on_each_member's_sign": {"agree": 7, "disagree": 0}, "on_each_pair's_order": {"agree": 21, "disagree": 0}, "mean_difference": 0.143, "mean_absolute_difference_as_percent_of_the_mean_size": 6.3, "mean_absolute_difference_in_changes_between_members_as_percent_of_their_mean_size": 13.8}, "LDA against r²SCAN+rVV10": {"on_each_member's_sign": {"agree": 7, "disagree": 0}, "on_each_pair's_order": {"agree": 21, "disagree": 0}, "mean_difference": 0.274, "mean_absolute_difference_as_percent_of_the_mean_size": 12.1, "mean_absolute_difference_in_changes_between_members_as_percent_of_their_mean_size": 17.2}}}, {"quantity": "the wurtzite phase's d33 with its plane clamped, in pm/V", "methods_and_checks": ["DFT, for one domain at 0 K, from structures that the learned potential PET-MAD proposed. Each functional has its own relaxations. Against measurements, the constants d of stress-free cells in r²SCAN+rVV10 had errors of −22 to +28% (9 values) in AlN and its alloys."], "members": [{"member": "-3%", "r²SCAN+rVV10": 4.19, "r²SCAN": 4.01, "PBEsol": 4.68, "LDA": 4.83}, {"member": "-2%", "r²SCAN+rVV10": 5.49, "r²SCAN": 5.25, "PBEsol": 6.19, "LDA": 6.37}, {"member": "-1%", "r²SCAN+rVV10": 7.1, "r²SCAN": 6.79, "PBEsol": 8.1, "LDA": 8.34}, {"member": "0%", "r²SCAN+rVV10": 9.06, "r²SCAN": 8.67, "PBEsol": 10.56, "LDA": 10.86}, {"member": "1%", "r²SCAN+rVV10": 11.45, "r²SCAN": 10.96, "PBEsol": 13.73, "LDA": 14.14}, {"member": "2%", "r²SCAN+rVV10": 14.42, "r²SCAN": 13.79, "PBEsol": 17.95, "LDA": 18.39}, {"member": "3%", "r²SCAN+rVV10": 18.36, "r²SCAN": 17.44, "PBEsol": 24.11, "LDA": 24.9}], "agreement": {"margin": 0.05, "all methods": {"on_each_member's_sign": {"agree": 7, "disagree": 0}, "on_each_pair's_order": {"agree": 21, "disagree": 0}}, "r²SCAN against r²SCAN+rVV10": {"on_each_member's_sign": {"agree": 7, "disagree": 0}, "on_each_pair's_order": {"agree": 21, "disagree": 0}, "mean_difference": -0.451, "mean_absolute_difference_as_percent_of_the_mean_size": 4.5, "mean_absolute_difference_in_changes_between_members_as_percent_of_their_mean_size": 4.9}, "PBEsol against r²SCAN+rVV10": {"on_each_member's_sign": {"agree": 7, "disagree": 0}, "on_each_pair's_order": {"agree": 21, "disagree": 0}, "mean_difference": 2.18, "mean_absolute_difference_as_percent_of_the_mean_size": 21.8, "mean_absolute_difference_in_changes_between_members_as_percent_of_their_mean_size": 35.1}, "LDA against r²SCAN+rVV10": {"on_each_member's_sign": {"agree": 7, "disagree": 0}, "on_each_pair's_order": {"agree": 21, "disagree": 0}, "mean_difference": 2.54, "mean_absolute_difference_as_percent_of_the_mean_size": 25.3, "mean_absolute_difference_in_changes_between_members_as_percent_of_their_mean_size": 39.1}}}, {"quantity": "the wurtzite phase's thickness coupling kt², in %", "methods_and_checks": ["DFT, for one domain at 0 K, from structures that the learned potential PET-MAD proposed. Each functional has its own relaxations. Against measurements, the coupling of stress-free cells in r²SCAN+rVV10 had errors of −4 to +94% (7 values) in AlN and its alloys."], "members": [{"member": "-3%", "r²SCAN+rVV10": 5.8, "r²SCAN": 5.3, "PBEsol": 6.3, "LDA": 7.0}, {"member": "-2%", "r²SCAN+rVV10": 8.6, "r²SCAN": 7.9, "PBEsol": 9.4, "LDA": 10.3}, {"member": "-1%", "r²SCAN+rVV10": 12.0, "r²SCAN": 11.2, "PBEsol": 13.3, "LDA": 14.5}, {"member": "0%", "r²SCAN+rVV10": 16.1, "r²SCAN": 15.1, "PBEsol": 18.1, "LDA": 19.6}, {"member": "1%", "r²SCAN+rVV10": 20.8, "r²SCAN": 19.6, "PBEsol": 23.7, "LDA": 25.5}, {"member": "2%", "r²SCAN+rVV10": 25.9, "r²SCAN": 24.5, "PBEsol": 30.2, "LDA": 32.0}, {"member": "3%", "r²SCAN+rVV10": 31.8, "r²SCAN": 30.1, "PBEsol": 37.9, "LDA": 40.0}], "agreement": {"margin": 0.15, "all methods": {"on_each_member's_sign": {"agree": 7, "disagree": 0}, "on_each_pair's_order": {"agree": 21, "disagree": 0}}, "r²SCAN against r²SCAN+rVV10": {"on_each_member's_sign": {"agree": 7, "disagree": 0}, "on_each_pair's_order": {"agree": 21, "disagree": 0}, "mean_difference": -1.04, "mean_absolute_difference_as_percent_of_the_mean_size": 6.0, "mean_absolute_difference_in_changes_between_members_as_percent_of_their_mean_size": 4.4}, "PBEsol against r²SCAN+rVV10": {"on_each_member's_sign": {"agree": 7, "disagree": 0}, "on_each_pair's_order": {"agree": 21, "disagree": 0}, "mean_difference": 2.56, "mean_absolute_difference_as_percent_of_the_mean_size": 14.8, "mean_absolute_difference_in_changes_between_members_as_percent_of_their_mean_size": 20.9}, "LDA against r²SCAN+rVV10": {"on_each_member's_sign": {"agree": 7, "disagree": 0}, "on_each_pair's_order": {"agree": 21, "disagree": 0}, "mean_difference": 3.99, "mean_absolute_difference_as_percent_of_the_mean_size": 23.1, "mean_absolute_difference_in_changes_between_members_as_percent_of_their_mean_size": 26.4}}}, {"quantity": "the wurtzite phase's C33, in GPa", "methods_and_checks": ["DFT, for one domain at 0 K, from structures that the learned potential PET-MAD proposed. Each functional has its own relaxations. Against measurements, the stiffness of stress-free cells in r²SCAN+rVV10 had errors of −16 to +14% (19 values) in AlN and its alloys."], "members": [{"member": "-3%", "r²SCAN+rVV10": 330.0, "r²SCAN": 331.0, "PBEsol": 306.0, "LDA": 317.0}, {"member": "-2%", "r²SCAN+rVV10": 302.0, "r²SCAN": 303.0, "PBEsol": 278.0, "LDA": 287.0}, {"member": "-1%", "r²SCAN+rVV10": 275.0, "r²SCAN": 276.0, "PBEsol": 251.0, "LDA": 258.0}, {"member": "0%", "r²SCAN+rVV10": 248.0, "r²SCAN": 251.0, "PBEsol": 224.0, "LDA": 230.0}, {"member": "1%", "r²SCAN+rVV10": 224.0, "r²SCAN": 226.0, "PBEsol": 198.0, "LDA": 203.0}, {"member": "2%", "r²SCAN+rVV10": 200.0, "r²SCAN": 202.0, "PBEsol": 173.0, "LDA": 177.0}, {"member": "3%", "r²SCAN+rVV10": 175.0, "r²SCAN": 178.0, "PBEsol": 146.0, "LDA": 148.0}], "agreement": {"margin": 1.5, "all methods": {"on_each_member's_sign": {"agree": 7, "disagree": 0}, "on_each_pair's_order": {"agree": 21, "disagree": 0}}, "r²SCAN against r²SCAN+rVV10": {"on_each_member's_sign": {"agree": 7, "disagree": 0}, "on_each_pair's_order": {"agree": 21, "disagree": 0}, "mean_difference": 1.86, "mean_absolute_difference_as_percent_of_the_mean_size": 0.7, "mean_absolute_difference_in_changes_between_members_as_percent_of_their_mean_size": 1.5}, "PBEsol against r²SCAN+rVV10": {"on_each_member's_sign": {"agree": 7, "disagree": 0}, "on_each_pair's_order": {"agree": 21, "disagree": 0}, "mean_difference": -25.4, "mean_absolute_difference_as_percent_of_the_mean_size": 10.1, "mean_absolute_difference_in_changes_between_members_as_percent_of_their_mean_size": 3.2}, "LDA against r²SCAN+rVV10": {"on_each_member's_sign": {"agree": 7, "disagree": 0}, "on_each_pair's_order": {"agree": 21, "disagree": 0}, "mean_difference": -19.1, "mean_absolute_difference_as_percent_of_the_mean_size": 7.6, "mean_absolute_difference_in_changes_between_members_as_percent_of_their_mean_size": 8.6}}}]}